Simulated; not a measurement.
{"formula": "La4YTe5", "space_group": "I4/mmm", "property": "relaxed structure and formation energy", "method": {"name": "r²SCAN+rVV10", "program": "dft"}, "notes": ["A learned potential took the relaxation's first steps, and DFT finished it. No distortion of lower symmetry was looked for, except any that an order of spins or orbitals brings, so the crystal may be unstable against one.", "The values with spin–orbit coupling rest on a further run, with no atom moved. All the others leave it out.", "The hull is built from a list of measured and predicted phases of these elements, in the same method. Most of those were relaxed by a learned potential and then loosely by DFT, which in a few left the potential's cell as it was.", "In our tests the cohesive energies of 22 transition metals missed by 0.4 eV per atom on average, and a compound carries its elements' errors in proportion.", "The states at the Fermi level are averaged over about 0.1 eV.", "A label such as La1 counts that element's sites, in the structure's order.", "The formation energy is relative to double hcp La, hcp Y (ferromagnetic in r²SCAN+rVV10, unlike the real metal; the moments lower that metal by about 40 meV per Y atom) and trigonal Te."], "structure": {"cell": {"a": 4.527, "c": 32.003}, "sites": [["La", "4e", 0, 0, 0.1964], ["La", "4e", 0, 0, 0.3989], ["Y", "2a", 0, 0, 0], ["Te", "2b", 0, 0, 0.5], ["Te", "4e", 0, 0, 0.0954], ["Te", "4e", 0, 0, 0.2979]], "relaxed_in": "r²SCAN+rVV10", "before_relaxation": {"source": "a calculated one from the Alexandria database", "space_group": "I4/mmm", "cell": {"a": 4.539, "c": 32.133}, "sites": [["La", "4e", 0, 0, 0.1967], ["La", "4e", 0, 0, 0.3991], ["Y", "2a", 0, 0, 0], ["Te", "2b", 0, 0, 0.5], ["Te", "4e", 0, 0, 0.0958], ["Te", "4e", 0, 0, 0.2982]]}}, "values": {"formation_energy_eV_per_atom": -1.77, "energy_above_hull_meV_per_atom": 20, "cohesive_energy_eV_per_atom": 5.15, "band_gap_eV": 0.0, "states_at_fermi_level_per_eV_per_atom": 0.65, "unenhanced_sommerfeld_coefficient_mJ_per_K2_per_mol_of_atoms": 1.52, "density_g_per_cm3": 6.49, "volume_Å3_per_atom": 32.79, "magnetic_order": "none", "formation_energy_with_spin_orbit_eV_per_atom": -1.763, "band_gap_with_spin_orbit_eV": 0.0, "states_at_fermi_level_with_spin_orbit_per_eV_per_atom": 0.64, "dimensions_of_bonding": 3, "is_polar": false, "nearest_neighbours_Å": {"Y–Te": 3.05, "La–Te": 3.21}, "neighbours": {"La1": "6 Te (4 at 3.21, 1 at 3.23 and 1 at 3.25 Å) [LaTe₆ octahedron, angles 87 to 93°]", "La2": "6 Te (4 at 3.21, 1 at 3.23 and 1 at 3.24 Å) [LaTe₆ octahedron, angles 87 to 93°]", "Y": "6 Te (2 at 3.05 and 4 at 3.20 Å) [YTe₆ octahedron]", "Te1": "4 Y at 3.20 Å and 2 La at 3.24 Å", "Te2": "1 Y at 3.05 Å and 5 La (4 at 3.21 and 1 at 3.23 Å)", "Te3": "6 La (4 at 3.21, 1 at 3.23 and 1 at 3.25 Å)"}, "lowest_mixture_of_other_formulas": [{"formula": "LaTe", "space_group": "Fm-3m", "share_of_atoms": 0.8, "formation_energy_eV_per_atom": -1.842, "structure_is_from": "the Materials Project"}, {"formula": "YTe", "space_group": "P6_3/mmc", "share_of_atoms": 0.2, "formation_energy_eV_per_atom": -1.578, "structure_is_by_analogy": true}], "energy_above_that_mixture_meV_per_atom": 20}, "notes_on_the_results": {"notes": ["Through its 6 Te, La1 shares edges with 12 La, and corners with 5 La (La–Te–La 173 to 180°) and 1 Y. Through its 6 Te, La2 shares edges with 8 La and 4 Y, and corners with 6 La (La–Te–La 174 to 180°). Through its 6 Te, Y shares edges with 8 La and 4 Y, and corners with 2 La and 4 Y (Y–Te–Y 180°).", "Another structure of this formula, one from Alexandria in space group I4/m, lies 6 meV per atom below the crystal. That structure has a formation energy of −1.776 eV per atom and 32.8 Å³ per atom, and is listed with 10 atoms in its primitive cell. On its own mesh of k-points, that structure's gap is zero in r²SCAN+rVV10.", "The YTe in the mixture lies 35 meV per atom below a measured form, which is in space group Fm-3m (COD 9008769).", "No lower state came from starting with parallel or opposed spins."], "on_the_method": {"known_error": "On compounds with a large volume per atom in our tests, it missed measured formation enthalpies by 0.06 eV per atom and volumes by 1.7% on average. Its competing phases and elements may have used any of our builds. Put on one zero, their energies agreed within 0.13 meV per atom in nine of ten, but about one magnetic run in fifty ended in another state."}}, "run_times": {"relaxation_and_ground_state": ["The learned potential PET-MAD, first guess at the structure, which DFT may not use (10 atoms): 15 s on 4 vCPUs (AMD EPYC).", "r²SCAN+rVV10 single point, 9 runs (10 atoms): from 10 s (128 k-points, light settings) to 26 s (128 k-points, spin-polarised, light settings) on 4 vCPUs (AMD EPYC), summing to 2.7 min.", "r²SCAN+rVV10 single point, 2 runs (20 atoms, 64 k-points, spin-polarised, light settings): 18 to 28 s each on 16 vCPUs.", "r²SCAN+rVV10 relaxation (10 atoms, 128 k-points, 5 steps): 13 s on 16 vCPUs (AMD EPYC).", "r²SCAN+rVV10 single point with band energies (10 atoms, 144 k-points, bands at 91 k-points): 13 s on 16 vCPUs (AMD EPYC).", "r²SCAN+rVV10 single point with density of states (10 atoms, 81 k-points, 648-point k-mesh for the density of states): 14 s on 16 vCPUs (AMD EPYC).", "r²SCAN+rVV10+SOC single point with density of states (10 atoms, 81 k-points, 648-point k-mesh for the density of states): 26 s on 16 vCPUs (AMD EPYC).", "Together these used 42 vCPU-minutes."]}}